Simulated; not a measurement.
{"formula": "RuSbAs", "space_group": "Pmn2_1", "property": "Seebeck coefficient against doping and temperature", "of": {"carriers": "electrons"}, "method": {"name": "Boltzmann equation at a constant relaxation time, on r²SCAN's bands with spin–orbit coupling", "program": "The DFT code and BoltzTraP2 26.3.1", "known_error": "In our tests on 18 doped crystals with gaps under 1 eV in r²SCAN, it missed 76 measured coefficients by 24 μV/K in the median, and nine in ten by under 100."}, "notes": ["BoltzTraP2 interpolated the bands from 593 k-points that symmetry leaves distinct, and misses further points near the edges by about 2 meV.", "Each mass is that of one parabolic band with as many electrons and the same conductivity or Seebeck coefficient. Those are of the electrons alone, and count the undoped crystal's own among them.", "The values without an axis are for grains of all orientations side by side.", "While one sign of carrier conducts, the coefficient depends on how the relaxation time changes with energy, and not on its length. The second set of values has scattering in proportion to the density of states, which in doped crystals missed measurements by more, nearly always falling short, and sometimes had the wrong sign.", "Doping only moves the Fermi level in the static crystal's bands, which is crude at 10²¹ per cm³. Phonon drag and polarons are left out, and whether the crystal can be so doped or so heated isn't calculated."], "caution": "Some of these results are doubtful; see the notes after them.", "values": {"net_doping_per_cm3": [1e+18, 1e+19, 1e+20, 1e+21], "seebeck_coefficient_microvolt_per_K": {"300 K": [-511, -319, -153, -48], "600 K": [4, -296, -240, -98], "900 K": [25, -27, -238, -141]}, "seebeck_coefficient_with_scattering_by_density_of_states_microvolt_per_K": {"300 K": [-424, -234, -90, -20], "600 K": [-172, -288, -168, -41], "900 K": [-143, -165, -197, -67]}, "seebeck_coefficient_by_axis_microvolt_per_K": {"a": {"300 K": [-518, -326, -159, -52], "600 K": [-27, -314, -250, -106], "900 K": [-27, -77, -259, -151]}, "b": {"300 K": [-503, -311, -145, -40], "600 K": [-77, -314, -225, -80], "900 K": [-24, -71, -230, -119]}, "c": {"300 K": [-523, -333, -166, -57], "600 K": [199, -209, -259, -117], "900 K": [174, 121, -210, -162]}}, "conductivity_over_relaxation_time_1e18_per_ohm_m_s": {"300 K": [0.037, 0.37, 3.5, 30], "600 K": [0.27, 0.43, 3.3, 30], "900 K": [1.9, 1.9, 3.6, 28]}, "conductivity_over_relaxation_time_by_axis_1e18_per_ohm_m_s": {"a": {"300 K": [0.039, 0.39, 3.8, 38], "600 K": [0.3, 0.48, 3.8, 37], "900 K": [2.0, 2.1, 4.2, 36]}, "b": {"300 K": [0.057, 0.56, 5.1, 37], "600 K": [0.33, 0.58, 4.5, 34], "900 K": [2.1, 2.2, 4.5, 31]}, "c": {"300 K": [0.015, 0.15, 1.5, 17], "600 K": [0.18, 0.22, 1.6, 17], "900 K": [1.4, 1.4, 2.0, 17]}}, "undoped_seebeck_coefficient_microvolt_per_K": {"300 K": 106, "600 K": 64, "900 K": 30}, "undoped_seebeck_coefficient_with_scattering_by_density_of_states_microvolt_per_K": {"300 K": -34, "600 K": -136, "900 K": -141}, "undoped_seebeck_coefficient_by_axis_microvolt_per_K": {"a": {"300 K": 126, "600 K": 33, "900 K": -22}, "b": {"300 K": -67, "600 K": -21, "900 K": -19}, "c": {"300 K": 407, "600 K": 255, "900 K": 180}}, "undoped_conductivity_over_relaxation_time_1e18_per_ohm_m_s": {"300 K": 0.0021, "600 K": 0.27, "900 K": 1.9}, "undoped_conductivity_over_relaxation_time_by_axis_1e18_per_ohm_m_s": {"a": {"300 K": 0.0023, "600 K": 0.29, "900 K": 2.0}, "b": {"300 K": 0.0026, "600 K": 0.32, "900 K": 2.1}, "c": {"300 K": 0.0013, "600 K": 0.19, "900 K": 1.4}}, "undoped_carriers_of_each_sign_per_cm3": {"300 K": 2.5e+16, "600 K": 3.9e+18, "900 K": 3.1e+19}, "fermi_level_above_the_conduction_band_bottom_eV": {"300 K": [-0.08, -0.02, 0.06, 0.25], "600 K": [-0.16, -0.11, 0.02, 0.23], "900 K": [-0.14, -0.13, -0.04, 0.21]}, "conductivity_mass_in_electron_masses": {"300 K": [0.77, 0.77, 0.81, 0.93], "600 K": [0.83, 0.84, 0.85, 0.95], "900 K": [0.9, 0.9, 0.91, 1.0]}, "seebeck_mass_in_electron_masses": {"300 K": [1.2, 1.2, 1.4, 1.6], "600 K": [1.4, 1.4, 1.5, 1.8], "900 K": [1.6, 1.6, 1.6, 1.9]}, "highest_power_factor_over_relaxation_time_1e10_W_per_m_K2_s": {"300 K": 8.7, "600 K": 29, "900 K": 56}, "doping_at_that_power_factor_per_cm3": {"300 K": 2e+20, "600 K": 1e+21, "900 K": 1e+21}, "seebeck_coefficient_at_that_power_factor_microvolt_per_K": {"300 K": -111, "600 K": -98, "900 K": -141}, "with_a_coefficient_of_at_least_100_microvolt_per_K": {"highest_power_factor_over_relaxation_time_1e10_W_per_m_K2_s": {"600 K": 28}, "doping_at_that_power_factor_per_cm3": {"600 K": 9e+20}, "seebeck_coefficient_at_that_power_factor_microvolt_per_K": {"600 K": -101}}, "gap_of_these_bands_eV": 0.36}, "structure": {"cell": {"a": 3.117, "b": 5.703, "c": 6.463}, "sites": [["Ru", "2a", 0, 0.2298, 0], ["Sb", "2a", 0, 0.4205, 0.369], ["As", "2a", 0, 0.066, 0.6432]], "relaxed_in": "r²SCAN", "starting_structure": "a calculated one from the Open Quantum Materials Database"}, "ground_state": {"method": "r²SCAN", "program": "dft", "energy_above_hull_meV_per_atom": 23, "magnetic_order": "none"}, "notes_on_the_results": {"notes": ["The undoped crystal's own electrons and holes change the coefficient by 10 μV/K or more up to 10¹⁹ per cm³ at 600 K and up to 10²⁰ at 900 K, and the second set's often at heavier doping and lower temperature too. Those values, of which some even have their sign reversed, hang on the gap, and on giving electrons and holes the same relaxation time. r²SCAN usually makes a gap too narrow. HSE06 gives these bands a gap of 0.72 eV.", "The bands have a gap of 0.36 eV, against a gap of 0.41 eV without spin–orbit coupling.", "Within 0.3 eV of their bottom, the conduction bands have minima at a point near k = (0.26, 0, 0) (2 valleys, in one spin–orbit branch) and at a point near k = (0.27, 0, 0) (2 valleys, in one spin–orbit branch, 0.05 eV higher). Here k is in the reciprocal axes of the conventional cell. Valleys with a barrier of under 15 meV between them count as one. Where the coupling parts the spins, a valley that is named for a point may lie beside it.", "The undoped values hang on the gap, and the coefficient above all on the assumption that electrons and holes have the same relaxation time. At 300, 600 and 900 K the two sets disagree even in its sign, so the bands alone don't settle it. At 300 K they hold only for a perfect crystal, since a real one's defects can outnumber so few carriers.", "The highest power factor is sought among the dopings of 10¹⁷ to 10²¹ per cm³ that give the coefficient the carriers' own sign, and leave the Fermi level within 0.5 eV of the gap. At 600 and 900 K it is still rising at one of those limits. At 600 K its coefficient is under 100 μV/K in size, so the carriers' own conduction of heat would leave a poor thermoelectric.", "The remaining notes are on the crystal's structure and ground state.", "In r²SCAN, a gap as narrow as this crystal's is often half the real one, or less."]}, "run_times": {"this_property": ["r²SCAN+SOC single point with band energies, 3 runs (6 atoms, 168 k-points): from 14 s (bands at 75 k-points) to 31 s (bands at 295 k-points) on 16 vCPUs (AMD EPYC), summing to 73 s.", "BoltzTraP2, band interpolation and Boltzmann transport (6 atoms, 16 bands, 593 irreducible k-points): 10 s on 4 vCPUs (AMD EPYC).", "BoltzTraP2, band interpolation and search for valleys (6 atoms, 16 bands, 593 irreducible k-points): 7 s on 4 vCPUs (AMD EPYC).", "Together these used 21 vCPU-minutes."]}}